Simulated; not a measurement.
{"what": "the Zr 3d XPS line, atom by atom", "series": ["the Zr 3d line in this stack, by the atom's bonds and depth, with typical atoms of the commonest and the most unlike bondings", "the core lines of HfO₂/SiO₂ on Si(001) and of stacks of the same bonding, by the high-κ layer's share of Zr"], "stack": "Hf₀.₅Zr₀.₅O₂/SiO₂ on Si(001)", "model": "The clean cell has 289 atoms and is 10.9 × 10.9 Å in the plane. It repeats 16 Å of Si, 6 Å of amorphous SiO₂, 10 Å of amorphous Hf₀.₅Zr₀.₅O₂ and 6 Å of amorphous SiO₂, with no vacuum. The cell is a periodic stack of 16 Å of Si(001), at its own r²SCAN lattice in the plane, and 10 Å of amorphous Hf₀.₅Zr₀.₅O₂, of about 7.5 g/cm³, with 6 Å of amorphous SiO₂ between them on each side. The channel's two faces have 24 Si–O and 4 Si–H bonds, and 2 Si–Si between their own atoms. The film has just enough oxygen to close every shell. The learned potentials NEP89 and PET-MAD melted the film and cooled it over about 160 ps, with restraints that kept the faces' chosen bonds, the layers and a small dipole, and kept it from crystallising. It was chosen from several such quenches for a clean gap and a weak field in the channel, in r²SCAN, as HfO₂/SiO₂ on Si(001), whose elements were then changed. r²SCAN made and undid 12 defects in it, to let it settle, and relaxed its atoms and its period. A real interface has many local structures, and this is only one model.", "method": "XPS binding energies by ΔSCF in VASP 6.6.1, with plane waves to 420 eV and PAW potentials, in the screened hybrid HSE06, the meta-GGA r²SCAN and the GGA PBEsol, each self-consistent. A binding energy is the total energy with one core electron taken from one atom, less the ground state's, with the atoms held. The valence electrons relax about the hole. The hole is spherical and has no spin, and the other core electrons are frozen, so there are no multiplets, spin–orbit splittings, satellites or widths. The structures were relaxed beforehand in our DFT code's HSE06. The runs have the one k-point (¼, ¼, ¼). The electron leaves the cell, and the hole's periodic images are removed by this study's own solution of Komsa and Pasquarello's model, with the layers' calculated optical permittivities. That leaves a lone hole at its nearest interface, with the thick layer on each side going on for ever, and with any layer of under 8.5 Å between them as it is. No layer has free carriers. The PAW files are H, Hf_sv_GW, O, Si_GW and Zr_sv. VASP's warning from BRMIX comes once, as a charged cell's run starts from neutral atoms' densities, and is harmless there. Where mixing didn't settle, a run went on by direct minimisation, and any error from FEXCP is that first try's.", "known_errors": "Against measurements, this study's HSE06 values (r²SCAN's at metals) were off on average by 0.32 eV (28.4%) in 55 shifts of atoms at interfaces or defects (with the right sign in 50 of the 51 of 0.3 eV or more), 0.33 eV (12.1%) in 16 shifts between layers (with the right sign in 16 of the 16 of 0.3 eV or more) and 0.42 eV (42% of a typical shift of 1 eV) in 38 lines counted from another element's or from a metal's Fermi level. Our marks are 25% with nine right signs in ten for each of the first two groups, and 0.5 eV for the third. By those, the first misses. Without GeO₂'s values, whose miss led us to change Ge's PAW file, the first group was 0.29 eV (26.6%) off, and the first misses. 49 more measured values have no calculated one. A measured peak's assignment to a bonding is itself often inferred, and some were measured on another shell, as Ga's and Ge's 3d. As a test of the frozen core, HSE06's shifts between gas molecules were set against all-electron ΔSCF in PySCF: Zr 3d was, in one shift, 0.09 eV (4%) too large. In r²SCAN, a cell of twice the area moved six shifts in three clean stacks by up to 0.04 eV (4% of a shift of 1 eV), and a 4 × 4 mesh of k-points by up to 0.01. A shift between two layers includes this model's interface dipole. Its error can only be judged from the band offsets, which have the functional's own error too. In our DFT code's HSE06 its barrier for holes from Si into amorphous SiO₂, as a mean over its interfaces, is 0.60 eV (13%) under the median of 4 laboratories' measurements.", "notes": ["A hole and its periodic images can pull an empty level under the filled ones, and the lowest state then has electrons in that level, which sudden photoemission need not put there. Where that happened or was likely, or the run didn't settle, the value is instead that of the state which direct minimisation reaches from the ground state's orbitals, with no empty bands, of which VASP warns. That is so in HSE06, r²SCAN and PBEsol for Zr174, Zr283, Zr136, Zr148 and Zr278."], "conventions": "A shift is positive where the binding energy is higher, and counts from a layer's mean line in the clean stack: Zr 3d from that of the amorphous Hf₀.₅Zr₀.₅O₂. A mean line is that of the layer's regular inner atoms, with their mean initial state and the mean screening of up to three of them. A shift's initial-state part is that of the core's Kohn–Sham level in the ground state, and its final-state part is the rest, which comes from how the hole is screened. Each binding energy is calculated as a difference from the same line in a gas. A shift uses no measured value. The valence edge of Si is its bulk's, at the layer's middle in the clean stack, in each functional's own bands, and a crystal's includes spin–orbit coupling. Its distance from this cell's last filled level is our DFT code's, with r²SCAN's for PBEsol. A measurement from the Fermi level is higher by that level's height over the edge. An IAO charge is an atom's charge in our DFT code's intrinsic atomic orbitals, in HSE06, without the hole. Atoms keep their numbers in the clean stack. A depth counts from the plane that divides two layers, which an interface's own atoms can lie on either side of. Interface 1 is the upper (001) face of Si under SiO₂. Interface 2 is the first interface of SiO₂ with Hf₀.₅Zr₀.₅O₂. Interface 3 is the second interface of SiO₂ with Hf₀.₅Zr₀.₅O₂. Interface 4 is the lower (001) face of Si under SiO₂.", "mean_lines": [{"line": "Zr 3d", "layer": "amorphous Hf₀.₅Zr₀.₅O₂", "inner_atoms": 8, "of_which_a_hole_counts_in_the_mean": 3, "shift_eV": "the zero", "Zr 3d binding energy from the valence edge of Si, less that of gaseous ZrF₄ from the vacuum, eV": {"HSE06": -8.63, "r²SCAN": -8.32, "PBEsol": -8.22}, "standard_deviation_of_their_initial_state_shifts_in_PBEsol_eV": 0.2, "slope_of_the_layer's_initial_state_shifts_along_z_in_PBEsol_eV_per_nm": 0.14, "part of the line that is screening by the other layers, in the continuum model, eV": 0.01}], "atoms_with_a_hole": [{"atom": "Zr174", "place": "4.8 Å into the amorphous Hf₀.₅Zr₀.₅O₂ from interface 2", "bonds_angstrom": {"O270": 2.014, "O125": 2.017, "O193": 2.029, "O172": 2.039, "O263": 2.327, "O279": 2.481}, "iao_charge": 1.64, "Zr 3d shift, eV": {"HSE06": 0.2, "r²SCAN": 0.18, "PBEsol": 0.18}, "parts_of_PBEsol's_shift_eV": {"initial_state": 0.17, "final_state": 0.01}}, {"atom": "Zr283", "place": "4.9 Å into the amorphous Hf₀.₅Zr₀.₅O₂ from interface 2", "bonds_angstrom": {"O149": 1.967, "O128": 2.034, "O273": 2.104, "O227": 2.141, "O279": 2.177, "O212": 2.214}, "iao_charge": 1.6, "Zr 3d shift, eV": {"HSE06": -0.04, "r²SCAN": -0.04, "PBEsol": -0.03}, "parts_of_PBEsol's_shift_eV": {"initial_state": 0.0, "final_state": -0.03}}, {"atom": "Zr136", "place": "3.7 Å into the amorphous Hf₀.₅Zr₀.₅O₂ from interface 3", "bonds_angstrom": {"O226": 1.977, "O167": 2.045, "O124": 2.073, "O288": 2.101, "O238": 2.111, "O165": 2.388}, "iao_charge": 1.62, "Zr 3d shift, eV": {"HSE06": -0.26, "r²SCAN": -0.25, "PBEsol": -0.23}, "parts_of_PBEsol's_shift_eV": {"initial_state": -0.25, "final_state": 0.02}}, {"atom": "Zr148", "place": "3.0 Å into the amorphous Hf₀.₅Zr₀.₅O₂ from interface 3", "bonds_angstrom": {"O188": 2.031, "O165": 2.05, "O172": 2.096, "O159": 2.168, "O279": 2.294, "O146": 2.321, "O137": 2.363}, "iao_charge": 1.63, "Zr 3d shift, eV": {"HSE06": 0.28, "r²SCAN": 0.27, "PBEsol": 0.25}, "parts_of_PBEsol's_shift_eV": {"initial_state": 0.32, "final_state": -0.07}}, {"atom": "Zr278", "place": "0.3 Å into the amorphous SiO₂ from interface 3", "bonds_angstrom": {"O157": 1.956, "O184": 2.043, "O235": 2.098, "O226": 2.142, "O191": 2.245, "O186": 2.265, "O145": 2.419}, "iao_charge": 1.66, "Zr 3d shift, eV": {"HSE06": 0.05, "r²SCAN": 0.08, "PBEsol": 0.08}, "parts_of_PBEsol's_shift_eV": {"initial_state": -0.09, "final_state": 0.17}}], "agreement_of_the_functionals_on_those_shifts": {"margin": 0.1, "all methods": {"on_each_atom's_sign": {"agree": 3, "disagree": 0, "too_close_to_tell": 2}, "on_each_pair's_order": {"agree": 7, "disagree": 0, "too_close_to_tell": 3}}, "r²SCAN against HSE06": {"on_each_atom's_sign": {"agree": 3, "disagree": 0, "too_close_to_tell": 2}, "on_each_pair's_order": {"agree": 7, "disagree": 0, "too_close_to_tell": 3}, "mean_difference": 0.002, "mean_absolute_difference_as_percent_of_the_mean_size": 8.4, "mean_absolute_difference_in_changes_between_atoms_as_percent_of_their_mean_size": 9.1}, "PBEsol against HSE06": {"on_each_atom's_sign": {"agree": 3, "disagree": 0, "too_close_to_tell": 2}, "on_each_pair's_order": {"agree": 7, "disagree": 0, "too_close_to_tell": 3}, "mean_difference": 0.004, "mean_absolute_difference_as_percent_of_the_mean_size": 14.5, "mean_absolute_difference_in_changes_between_atoms_as_percent_of_their_mean_size": 12.9}}, "PBEsol's initial-state shifts of all the Zr atoms, with no hole": [{"layer": "amorphous Hf₀.₅Zr₀.₅O₂", "bonded_to": "six O", "atoms": 9, "mean_eV": -0.11, "range_eV": [-0.44, 0.17]}, {"layer": "amorphous Hf₀.₅Zr₀.₅O₂", "bonded_to": "seven O", "atoms": 6, "mean_eV": -0.03, "range_eV": [-0.32, 0.32]}, {"layer": "amorphous Hf₀.₅Zr₀.₅O₂", "bonded_to": "eight O", "atoms": 1, "mean_eV": 0.31}], "median minutes for one hole on 32 CPUs, with each functional starting from the last one's orbitals": {"PBEsol": 3.9, "r²SCAN": 7.3, "HSE06": 295.7}, "run_times": ["single points of the ground state in VASP, in PBEsol, then r²SCAN, then HSE06 (289 atoms): 6,890 s on 32 vCPUs (AMD EPYC).", "single points with a core hole and no empty bands in VASP, from PBEsol's ground state, in PBEsol, then r²SCAN, then HSE06, 5 runs (289 atoms): 15,111 to 26,585 s each on 32 vCPUs (AMD EPYC).", "single points with a core hole and no empty bands in VASP, from PBEsol's ground state, in PBEsol, then r²SCAN (289 atoms): 1,430 s on 32 vCPUs (AMD EPYC)."]}